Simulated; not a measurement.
{"formula": "Hf2Au", "space_group": "I4/mmm", "property": "vacancy", "of": {"defect": "Au vacancy", "charge": 0}, "method": {"name": "r²SCAN supercell, relaxed in a fixed cell", "program": "dft", "known_error": "In 25 pure metals the vacancy's energy was 0.3 eV from the measured one on average and up to 1.1 eV off; no alloy or metallic compound was checked, and of magnetic compounds only two oxides, whose O vacancies were 0.3 and 0.9 eV too high."}, "notes": ["It is in a supercell of 54 atoms that repeats every 9.7 Å.", "Its cell was run without spin, so no moment was looked for.", "In the compound the chemical potential of Au is at most its element's, and wherever it is lower, the vacancy costs less by as much.", "The values leave out spin–orbit coupling."], "structure": {"cell": {"a": 3.228, "c": 11.683}, "sites": [["Hf", "4e", 0, 0, 0.338], ["Au", "2a", 0, 0, 0]], "relaxed_in": "r²SCAN", "starting_structure": "a measured one from the Crystallography Open Database"}, "values": {"formation_energy_with_its_atom_put_in_its_element_eV": 2.31, "the_same_with_no_atom_moved_eV": 2.42, "element_as": "fcc Au (space group Fm-3m)", "change_of_net_moment_muB": null}, "ground_state": {"method": "r²SCAN", "program": "dft", "energy_above_hull_meV_per_atom": 0, "magnetic_order": "none"}, "notes_on_the_results": {"notes": ["Relaxing moves the nearest atoms: 8 Hf by 0.05 Å inwards; 4 Au by 0.03 Å outwards.", "A learned potential (PET-OMat) gave DFT its first guess, and found no other low minimum by pushing the atoms around this vacancy."]}, "run_times": {"this_property": ["The learned potential PET-OMat, relaxations of a supercell with a vacancy (53 atoms, 1 defect position): 26 s on 16 vCPUs (AMD EPYC).", "r²SCAN relaxation in a fixed cell, 2 runs (3×3×3 k-mesh, 4 steps): 29 s (54 atoms) and 46 s (53 atoms) on 16 vCPUs (Intel Xeon).", "r²SCAN single point, 2 runs (3 atoms): 8 s (486 k-points) and 19 s (2,700 k-points) on 4 vCPUs (Intel Xeon).", "r²SCAN single point, 2 runs (53 atoms): 29 s (3×3×3 k-mesh) and 3.6 min (150 k-points) on 16 vCPUs (Intel Xeon).", "Together these used 94 vCPU-minutes.", "Its runs, timed or not, include those on the perfect crystal, but not any shared ones behind its element's energy."]}}